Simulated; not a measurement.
{"formula": "C22H34Al2N2", "space_group": "P-1", "property": "refractive index and optical absorption", "method": {"name": "r²SCAN+rVV10 by independent particles, moved to HSE06's gap, without excitons, local fields, phonons or spin–orbit coupling", "program": "dft", "known_error": "In our tests on three crystals of molecules or rare-gas atoms the refractive index was 6 to 9% too high, partly because their relaxed cells are denser than the measured ones."}, "notes": ["Local fields, which are strong in a molecule or a molecular ion, would lower the index most along its bonds, and can halve the birefringence.", "The onsets rest on HSE06's gap, which is too narrow in such crystals, and leave out excitons, which lower a real edge and so take back much of that error, or reverse it. In our two tests, that gap lay 0.3 and 0.4 eV above the measured edge of absorption.", "Coordinates of k are in the reciprocal axes of the conventional cell.", "The remaining notes are on the crystal's structure and ground state.", "In a crystal of molecules, the gap in r²SCAN+rVV10 was typically 35 to 45% narrower than by G₀W₀ in our tests."], "values": {"refractive_index_at_long_wavelengths": 1.71, "electronic_permittivity": 2.93, "refractive_index_at_589_nm": 1.76, "refractive_index_at_589_nm_by_polarisation": {"at 8° from a": 1.56, "along b": 1.76, "nearly perpendicular to the ab plane": 1.93}, "birefringence_at_long_wavelengths": 0.312, "birefringence_at_589_nm": 0.37, "abbe_number": 19, "onset_of_direct_absorption_at_1_per_μm_eV": 3.64, "onset_above_band_gap_eV": 0.03, "onset_of_direct_absorption_at_10_per_μm_eV": 4.41, "direct_absorption_at_589_nm_per_μm": 0, "efficiency_of_an_ideal_solar_cell_0.5_μm_thick_by_direct_absorption_percent": 0.7}, "structure": {"cell": {"a": 6.549, "b": 7.724, "c": 11.044, "alpha": 100.67, "beta": 92.29, "gamma": 89.64}, "sites": [["N", "2i", 0.1636, 0.0771, 0.1413], ["H", "2i", -0.0038, 0.4854, 0.1634], ["H", "2i", 0.0602, 0.8293, 0.0445], ["H", "2i", 0.0853, 0.8821, 0.2335], ["H", "2i", 0.2171, 0.5973, 0.2336], ["H", "2i", 0.1284, 0.3721, 0.329], ["H", "2i", 0.2139, 0.5201, 0.5429], ["H", "2i", 0.2162, 0.9486, 0.9613], ["H", "2i", 0.1662, 0.5764, 0.0735], ["H", "2i", 0.2323, 0.8693, 0.4332], ["H", "2i", 0.2471, 0.2217, 0.875], ["H", "2i", 0.3167, 0.3438, 0.7009], ["H", "2i", 0.3223, 1.0183, 0.6466], ["H", "2i", 0.2967, 0.6462, 0.8106], ["H", "2i", 0.366, 0.8542, 0.7833], ["H", "2i", 0.4782, 0.117, 0.9061], ["H", "2i", 0.4404, 0.6633, 0.6816], ["H", "2i", 0.4706, 0.3458, 0.9144], ["Al", "2i", 0.3291, 0.29, 0.1142], ["C", "2i", 0.0948, 0.9604, 0.0269], ["C", "2i", 0.1402, 0.0174, 0.2414], ["C", "2i", 0.1586, 0.5069, 0.1511], ["C", "2i", 0.1752, 0.2953, 0.3979], ["C", "2i", 0.1839, 0.1113, 0.3658], ["C", "2i", 0.2218, 0.3779, 0.518], ["C", "2i", 0.2316, 1.0121, 0.4572], ["C", "2i", 0.2778, 0.2787, 0.6073], ["C", "2i", 0.2811, 0.0957, 0.5769], ["C", "2i", 0.385, 0.2342, 0.9356], ["C", "2i", 0.4209, 0.719, 0.7788]], "relaxed_in": "r²SCAN+rVV10", "starting_structure": "a measured one from the Crystallography Open Database"}, "ground_state": {"method": "r²SCAN+rVV10", "program": "dft", "energy_above_hull_meV_per_atom": 208, "magnetic_order": "none"}, "notes_on_the_results": {"notes": ["Every transition is moved up by 0.96 eV, which makes the least direct gap 3.64 eV, as in HSE06. The band gap in HSE06 is 3.60 eV, and without phonons nothing is absorbed between the two.", "The transition across r²SCAN+rVV10's least direct gap, at a point near k = (0.2, −0.19, 0.4), is weak: its Kane energy 2|p|²/m is 0.10 eV, as a mean over polarisations. The first transition at that point whose mean Kane energy is 1 eV or more lies 0.96 eV higher.", "Some polarisation reaches 1 per μm at 3.64 eV, and at 3.95 eV all of them do, a spread of 0.31 eV. The first polarisation lies at 38° from c and the last at 36° from a, 78° apart.", "Up to 11 eV, the mean ε₂, smoothed by 0.1 eV, has peaks of 0.59 at 3.8 eV, 3.5 at 4.6 eV, 2.2 at 5.0 eV and 2.4 at 6.3 eV.", "The remaining notes are on the crystal's structure and ground state.", "Its volume ends 6% smaller than in the measured structure from which it began. The calculation leaves out thermal and zero-point expansion."]}, "run_times": {"this_property": ["HSE06 single point with band energies (60 atoms, 18 k-points, bands at 9 k-points): 21 s on 32 vCPUs (AMD EPYC).", "r²SCAN+rVV10 single point with independent-particle optics (60 atoms, 36 k-points, 18-point k-mesh for the optics, 207 bands, k·p interpolation between the k-points): 33 s on 16 vCPUs (AMD EPYC).", "r²SCAN+rVV10 single point with independent-particle optics (60 atoms, 36 k-points, 1 k-point for the optics, 82 empty bands): 23 s on 16 vCPUs (AMD EPYC).", "Together these used 26 vCPU-minutes."]}}